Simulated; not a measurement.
{"formula": "In2Si2O7", "space_group": "C2/m", "property": "point defect", "of": {"defect": "O vacancy", "site": ["O", "2c", 0, 0, 0.5]}, "method": {"name": "DD-RSH-CAM supercell at one k-point, with the atoms held where r²SCAN left them after a search in PBEsol, and corrected for its size", "program": "VASP 6.6.1, with our DFT code for the band gap and the permittivities, and pydefect 0.10.1 for the correction", "known_error": "Seven anion vacancies' levels were 0.2 eV from measured ones on average."}, "notes": ["Charges from +2 to 0 were calculated, in a supercell of 88 atoms whose images lie 10.3 Å apart. There, at one mean-value k-point, away from Γ, VASP relaxed nine defect structures with PBEsol, and then, with r²SCAN, the best at each charge that the defect held. A relaxation stops, often at its first step in the second functional, once it is predicted to gain under 4 meV more in the first or 8 meV in the second, and that gain is counted. One that runs out of steps may have up to 50 meV left. The size correction (after Kumagai and Oba) uses a static permittivity of 7.6 to 10.3 by axis. Of three sites it is on the one that is lowest at a charge of +2, by 0.91 and 2.06 eV in PBEsol. Its other charges were started only there, and on another site its levels may differ.", "VASP then ran DD-RSH-CAM on four of the defect's structures and on the perfect cell, with the atoms held. Those are the states that were stable in r²SCAN or might become so, and the hybrid hasn't tested any other charge. The valence-band top is the perfect cell's highest level, moved by r²SCAN's step from its k-point to the true top, and the gap of 6.5 eV is DD-RSH-CAM's by our DFT code. DD-RSH-CAM's share of exact exchange falls from 100% at short range to 31% at long range, which is the inverse of the crystal's electronic permittivity, and is half way between at 0.3 Å.", "In our tests on nine oxides of Zn, Cd or main-group metals, DD-RSH-CAM's gap was always wider than the measured one, by 0.7 eV on average. So this gap may be too wide, and levels may lie nearer one edge or both than is given.", "The remaining notes are on the crystal's structure and ground state.", "The gap in r²SCAN is typically 20 to 30% too narrow, by our tests."], "caution": "Some of these results are doubtful; see the notes after them.", "values": {"host_band_gap_eV": 6.52, "stable_charges": [2, 0], "further_charges_may_be_stable": true, "transition_levels": [{"charges": "+2/0", "above_valence_band_eV": 5.31, "below_conduction_band_eV": 1.21}]}, "structure": {"cell": {"a": 6.65, "b": 8.634, "c": 4.711, "beta": 102.82}, "sites": [["In", "4g", 0, 0.3078, 0], ["Si", "4i", 0.2201, 0, 0.4101], ["O", "2c", 0, 0, 0.5], ["O", "4i", 0.3897, 0, 0.7171], ["O", "8j", 0.2348, 0.1557, 0.2186]], "relaxed_in": "r²SCAN", "starting_structure": "a measured one from the Crystallography Open Database"}, "ground_state": {"method": "r²SCAN", "program": "our DFT code", "energy_above_hull_meV_per_atom": 0, "magnetic_order": "none"}, "notes_on_the_results": {"notes": ["As the Fermi level rises through the gap, the defect's charge goes from +2 to 0. (+2/0) lies 5.31 eV above the valence-band top and 1.21 eV below the conduction-band bottom. It takes more than one electron at once (negative U), and there the charge +1 lies 1.08 eV higher. No negative state was found to be stable in the gap.", "Counting from the valence-band top, the study from r²SCAN's energies, in HSE06's gap of 4.7 eV, has (+2/0) at 3.73 eV. That puts (+2/0) 0.99 eV below HSE06's conduction-band bottom.", "At a charge of +2, its 2 nearest Si (at first 1.61 Å away) move about 0.8 Å outwards. At a charge of 0, its 2 nearest Si (at first 1.61 Å away) move about 0.35 Å inwards.", "No run was made at a negative charge, since the search stops where PBEsol shows no level of the defect's own for more electrons, so such a state isn't ruled out."]}, "run_times": {"this_property": ["Our DFT code, r²SCAN DFPT permittivity and Born charges with their ground state (11 atoms, 80 k-points, further k-points of its own for the field's response): 10 s on 16 vCPUs (Intel Xeon).", "Our DFT code, RPA@r²SCAN dielectric matrix at one q-point with its ground state (11 atoms, 5 k-points, 1,184 empty bands, 150 eV screening cutoff): 10 s on 16 vCPUs (AMD EPYC).", "Our DFT code, DD-RSH-CAM single point (11 atoms, 48 k-points): 20 s on 16 vCPUs (Intel Xeon).", "Our DFT code, DD-RSH-CAM's screened stand-in single point with band energies (11 atoms, 48 k-points, bands at 3 k-points): 42 s on 16 vCPUs (AMD EPYC).", "Our DFT code, r²SCAN single point (11 atoms, 80 k-points): 7 s on 4 vCPUs (AMD EPYC).", "Our DFT code, HSE06 single point with band energies (11 atoms, 48 k-points, bands at 3 k-points): 27 s on 16 vCPUs (AMD EPYC).", "Our DFT code, r²SCAN single point with band energies (11 atoms, 144 k-points, bands at 4 k-points): 11 s on 4 vCPUs (AMD EPYC).", "Our DFT code, r²SCAN DFPT Γ-point phonons, permittivity and Born charges with their ground state (11 atoms, 80 k-points, further k-points of its own for the field's response): 21 s on 16 vCPUs (AMD EPYC).", "pydefect, finite-size charge corrections, 15 runs: 2 to 4 s each on 4 vCPUs (AMD EPYC), summing to 39 s.", "Its runs, timed or not, include those on the perfect crystal, and the semilocal search for the defect's structures."]}}